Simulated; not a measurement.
{"material": "amorphous Ni₅₄Ta₄₀P₆", "nominal_atomic_percent": {"Ni": 54.0, "P": 6.0, "Ta": 40.0}, "how_its_cells_were_made": "The learned potential PET-MAD-S 1.6 cooled 6 melts of about 100 atoms (starting temperature 2400 to 2600 K) at 27 to 28 K/ps, with its pressure corrected to DFT's, to 45% of their starting temperature, and then to 300 K in a few ps. VASP, in r²SCAN at one k-point, without spin, then relaxed each glass's atoms and volume at 0 K. So fast a quench leaves more disorder than a real glass has, and the composition may really crystallise or unmix.", "cell": "Number 6 of 6. One cell's values scatter about the glass's.", "atoms_in_the_cell": {"Ni": 54, "P": 6, "Ta": 40}, "structure": {"method": "A learned potential's quench, relaxed in r²SCAN by VASP.", "cubic_cell_side_angstrom": 11.086, "positions_angstrom": {"Ni": [[1.74, 1.99, 0.08], [8.02, 1.96, 6.26], [3.26, 6.35, 4.0], [8.61, 0.03, 7.63], [4.26, 8.49, 2.86], [9.73, 2.19, 4.43], [4.96, 10.31, 7.62], [6.78, 7.75, 2.07], [3.46, 2.04, 1.94], [0.82, 3.09, 5.16], [8.2, 6.14, 10.13], [6.53, 9.66, 3.67], [8.8, 3.96, 10.98], [6.01, 6.78, 10.87], [5.87, 8.65, 9.23], [8.28, 6.37, 3.66], [3.0, 5.82, 8.2], [6.96, 2.17, 11.04], [0.55, 2.34, 9.13], [1.48, 10.84, 10.43], [8.83, 5.2, 7.98], [6.04, 8.25, 6.72], [2.28, 2.42, 7.11], [10.18, 1.76, 0.05], [3.78, 7.62, 10.24], [6.64, 1.81, 8.37], [4.19, 1.25, 8.17], [10.31, 7.86, 10.15], [3.65, 10.11, 9.8], [0.38, 10.14, 2.87], [3.57, 0.31, 5.91], [7.29, 6.17, 6.14], [10.59, 7.07, 3.47], [4.45, 3.7, 8.08], [6.93, 3.96, 7.25], [7.43, 1.24, 3.99], [2.1, 3.96, 3.22], [2.85, 10.73, 3.18], [10.65, 0.19, 9.1], [0.12, 8.15, 1.36], [6.3, 2.48, 2.27], [1.92, 9.45, 6.38], [8.37, 0.45, 10.19], [4.21, 6.67, 6.21], [9.58, 0.51, 2.57], [2.08, 3.99, 9.53], [5.14, 3.88, 0.86], [10.5, 5.12, 9.74], [1.0, 5.59, 4.73], [2.74, 4.23, 0.85], [4.17, 5.13, 10.16], [3.05, 2.09, 4.43], [10.84, 8.88, 4.95], [1.5, 8.73, 9.12]], "P": [[1.73, 0.22, 1.42], [9.13, 9.73, 9.32], [5.49, 4.8, 5.82], [9.43, 3.78, 6.23], [10.76, 6.8, 8.29], [5.17, 0.95, 0.96]], "Ta": [[10.59, 9.27, 7.31], [7.44, 10.99, 1.56], [6.66, 10.87, 6.07], [1.93, 0.14, 8.07], [1.86, 8.35, 3.82], [0.25, 3.9, 0.67], [2.34, 8.92, 0.85], [5.63, 6.21, 8.29], [1.34, 6.02, 2.2], [5.21, 2.28, 6.04], [9.87, 6.39, 5.93], [10.35, 10.36, 0.46], [3.65, 8.37, 7.93], [8.75, 2.71, 1.96], [7.02, 5.21, 1.73], [4.13, 6.34, 1.42], [0.53, 4.43, 7.46], [4.29, 9.2, 5.15], [1.11, 0.35, 5.06], [4.67, 3.99, 3.43], [9.68, 6.21, 1.07], [1.57, 7.06, 6.52], [1.62, 6.31, 10.43], [5.05, 0.63, 3.56], [0.67, 1.98, 2.71], [9.04, 2.62, 8.82], [8.14, 8.46, 5.33], [5.77, 6.68, 4.1], [5.98, 11.05, 9.84], [2.96, 4.41, 5.75], [5.16, 9.29, 0.77], [10.24, 4.52, 3.47], [9.32, 10.87, 4.95], [7.47, 3.88, 4.45], [6.58, 4.18, 9.76], [7.86, 8.57, 11.06], [8.21, 7.78, 8.14], [10.65, 1.56, 6.89], [4.04, 2.42, 10.25], [9.08, 8.86, 2.67]]}}, "density": {"method": "The volume that VASP's r²SCAN gave after the learned potential's quench.", "known_error": "Against 31 measured amorphous metals it was 3% high on average, and its root-mean-square error in a change was 9%.", "g_per_cm3": 12.9}, "resistivity": {"method": "Calculated by the Kubo–Greenwood formula, in r²SCAN without spin, by our plane-wave PAW DFT code, at 500 eV on a shifted 3×3×3 mesh. The formula's delta function is broadened to a half-width of 0.1 eV at 1/e of its height. The conductivity is averaged over the axes. The structure is VASP's relaxed one, with no thermal motion, so the temperature enters only by the Fermi function. Spin–orbit coupling, localisation beyond the cell, and a real sample's impurities, voids and surfaces are left out.", "known_error": "It narrowly missed our bar on 93 measured amorphous metals with under 40% of Mn, Fe and Co. It was about 10% low on average, and the root-mean-square error of the logarithm was 26% (32% among films), against 53% for one constant. By a split made afterwards, the 71 that are based on transition metals give 21% against 28%, with 83% of clearly different pairs in the right order, where our bar is 85%. All ten that measure over 300 µΩ cm came out at 0.4 to 0.7 of that. Only one of the 93 held nitrogen, and none was a boride or phosphide of an early transition metal.", "cautions": ["Some of these results are doubtful; see the notes after them."], "at_300_k_microohm_cm": 167.0, "at_other_broadenings_microohm_cm": {"0.05 eV": 178.0, "0.2 eV": 168.0, "0.4 eV": 166.0}, "notes_on_the_results": {"cautions": ["In this cell, Bragg reflections are stronger than in most of our glasses, and such partial order can lower the resistivity.", "Among the checked alloys that were calculated at 100 to 200 µΩ cm, one constant did as well as this method (22%), so a small difference from another such alloy may not be real."]}}, "density_of_states": {"method": "Our sums over the same levels, in r²SCAN without spin, by our plane-wave PAW DFT code, each broadened by exp(−x²/s²) with s = 0.15 eV, and counting both spins.", "known_error": "It wasn't checked against measurements. A measured Sommerfeld coefficient is larger than the bare one, by the electrons' coupling to vibrations and spins.", "at_the_fermi_level_per_ev_and_atom": 0.74}, "run_times": ["r²SCAN ground state and Kubo–Greenwood sums in our DFT code (100 atoms): 299 s on 16 vCPUs (AMD EPYC)."]}